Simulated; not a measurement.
{"formula": "AuIn2", "space_group": "Fm-3m", "property": "sound speeds, the Debye temperature, and rough estimates of the thermal conductivity", "method": {"name": "Christoffel's equation for sound, starting from the crystal as relaxed in BLYP", "program": "dft", "run_in": "BLYP", "by_quantity": ["Debye temperature, longitudinal speed of sound, transverse speed of sound: BLYP, from the elastic constants"], "in_general": "The elastic constants, from strained cells in the ground state's own method, give the speeds and the Debye temperature. Cahill's model gives the conductivity of a glass, and Slack's formula a rough one for the crystal, with no scattering calculated and the anharmonicity guessed from Poisson's ratio. In our test on 51 measured crystals, with r²SCAN's elastic constants, Slack's was typically off by a factor of 2.6, either way. The ground state's own program gives the stresses. Our own scripts fit the elastic constants to them, and apply the published formulas."}, "structure": {"cell": {"a": 6.94}, "sites": [["Au", "4a", 0, 0, 0], ["In", "8c", 0.25, 0.25, 0.25]], "relaxed_in": "BLYP", "starting_structure": "a measured one from the Crystallography Open Database"}, "values": {"longitudinal_sound_speed_of_a_polycrystal_in_km/s": 2.38, "shear_sound_speed_of_a_polycrystal_in_km/s": 1.17, "Debye_mean_of_the_sound_speeds_in_km/s": 1.32, "highest_sound_speed_in_any_direction_in_km/s": 2.39, "lowest_sound_speed_in_any_direction_in_km/s": 1.17, "acoustic_impedance_of_a_polycrystal_in_MRayl": 20.2, "Debye_temperature_from_the_elastic_constants_in_K": 129, "least_lattice_thermal_conductivity_at_300_K_by_Cahill's_model_in_W/(m_K)": 0.28, "lattice_thermal_conductivity_at_300_K_by_Slack's_formula_in_W/(m_K)": null}, "notes_on_the_results": {"notes": ["Sound, from the elastic constants by the DFT code's BLYP: in a polycrystal 2.38 km/s lengthwise and 1.17 in shear, from a bulk modulus of 32.6 GPa, a shear modulus of 11.7 GPa and a density of 8.48 g/cm³. Its acoustic impedance is 20.2 MRayl.", "The three waves' speeds in km/s are 2.39, 1.17 and 1.17 along a. Over all directions they range from 1.17 to 2.39.", "Debye temperature: 129 K, from a mean speed of 1.32 km/s, which is over the single crystal's directions and weights the slowest waves most.", "Cahill's model gives 0.28 W/(m K) at 300 K for the conductivity that its lattice would have as a glass, which is roughly the least that it could have.", "In BLYP it is a metal, whose electrons carry and scatter heat, so Slack's estimate is left out."]}, "run_times": {"this_calculation": ["BLYP relaxation in a fixed cell for the elastic constants, 2 runs (3 atoms, 15×15×15 k-mesh): 6 s (2 steps) and 13 s (3 steps) on 16 vCPUs (AMD EPYC)."]}}